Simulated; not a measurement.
{"formula": "KTlVCl4", "space_group": "I4mm", "property": "refractive index and optical absorption", "method": {"name": "r²SCAN+U+rVV10 by independent particles, moved to HSE06's gap, without excitons, local fields, phonons or spin–orbit coupling", "program": "dft", "known_error": "We have no test on magnets, and in our tests on 54 other crystals with direct gaps over 1.2 eV, it missed the refractive index measured below the gap by 3% on average."}, "notes": ["In a magnet one shift for all transitions is crude, and those within an ion's own shell, which colour many such crystals, are missing. If p, d or f levels of Tl form a band edge, spin–orbit coupling mixes them, which can brighten a weak or forbidden transition, though not one that parity forbids, and can shrink the spread between polarisations.", "Spin–orbit coupling, which is left out, narrows the band gap by an estimated 0.26 eV, and may move the onsets by as much.", "The onsets share the error of HSE06's gap. In our tests on 44 magnetic insulators of 3d metals, HSE06 missed the measured gap, mostly an edge of absorption, by 0.7 eV on average, and was usually too wide.", "The remaining notes are on the crystal's structure and ground state.", "In our tests on five chlorides and bromides, the gap in r²SCAN with a U was up to 1.5 eV too narrow.", "With spin–orbit coupling a gap in r²SCAN+U+rVV10 is usually too narrow, so it needn't be nearer the real one than the gap without.", "r²SCAN+U+rVV10 can choose the wrong magnetic order, or give one to a crystal that really has none."], "caution": "Some of these results are doubtful; see the notes after them.", "values": {"refractive_index_at_long_wavelengths": 1.83, "electronic_permittivity": 3.36, "refractive_index_at_589_nm": 1.87, "refractive_index_at_589_nm_by_polarisation": {"across c": 1.87, "along c": 1.88}, "birefringence_at_long_wavelengths": 0.014, "birefringence_at_589_nm": 0.014, "abbe_number": 30, "onset_of_direct_absorption_at_1_per_μm_eV": 4.0, "onset_above_band_gap_eV": 0.18, "onset_of_direct_absorption_at_10_per_μm_eV": 5.49, "direct_absorption_at_589_nm_per_μm": 0, "efficiency_of_an_ideal_solar_cell_0.5_μm_thick_by_direct_absorption_percent": 0.0}, "structure": {"cell": {"a": 4.897, "c": 15.624}, "sites": [["K", "2a", 0, 0, 0], ["Tl", "2a", 0, 0, 0.2847], ["V", "2a", 0, 0, 0.6424], ["Cl", "2a", 0, 0, 0.4821], ["Cl", "2a", 0, 0, 0.8024], ["Cl", "4b", 0, 0.5, 0.14]], "relaxed_in": "r²SCAN+U+rVV10 (U = 1 eV on V)", "starting_structure": "a calculated one from the Alexandria database"}, "ground_state": {"method": "r²SCAN+U+rVV10", "program": "dft", "energy_above_hull_meV_per_atom": 27, "magnetic_order": "antiferromagnetic"}, "notes_on_the_results": {"notes": ["Every transition is moved up by 0.85 eV, which makes the least direct gap 3.82 eV, as in HSE06. That is also its band gap.", "The transition across r²SCAN+U+rVV10's least direct gap is forbidden or nearly so: its Kane energy 2|p|²/m is under 0.01 eV. The first transition at that point whose mean Kane energy is 1 eV or more lies 2.25 eV higher.", "Some polarisation reaches 1 per μm at 3.97 eV, and at 4.10 eV all of them do, a spread of 0.13 eV. By axis, it is first reached at 3.97 eV across c and 4.10 eV along c.", "Up to 11 eV, the mean ε₂, smoothed by 0.1 eV, has 5 peaks, of which the lowest in energy and the most prominent are 0.24 at 4.4 eV, 5.1 at 6.9 eV, 5.0 at 7.6 eV and 3.5 at 9.4 eV.", "The order of its spins splits polarisations that the given structure makes alike, so the spread of the onsets is unsure, and the birefringence may owe something to that order."]}, "run_times": {"this_property": ["HSE06 single point with band energies (14 atoms, 3×3×3 k-mesh, bands at 6 k-points, spin-polarised): 52 s on 16 vCPUs (Intel Xeon).", "r²SCAN+U+rVV10 single point with independent-particle optics (14 atoms, 120 k-points, 60-point k-mesh for the optics, 141 bands, k·p interpolation between the k-points, spin-polarised): 31 s on 16 vCPUs (AMD EPYC).", "r²SCAN+U+rVV10 single point with independent-particle optics (14 atoms, 120 k-points, 1 k-point for the optics, 40 empty bands, spin-polarised): 62 s on 16 vCPUs (Intel Xeon).", "Together these used 39 vCPU-minutes."]}}